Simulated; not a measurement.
{"formula": "Ag5Zn7", "space_group": "C2/m", "property": "plasma frequency and Fermi velocity", "method": {"name": "r²SCAN", "program": "The DFT code and BoltzTraP2 26.3.1", "known_error": "In our tests on 28 metals, its plasma frequencies missed the measured ones by 13% in the median and were mostly too high, most of all in the magnets Fe and FeSn, at 1.7 and 2.6 times the measured."}, "notes": ["BoltzTraP2 interpolated the bands from 13130 irreducible k-points. The sums over the Fermi surface are at 300 K, without spin–orbit coupling. The plasma frequency is Drude's, unscreened. All electrons are taken to have one mean free path λ, which isn't calculated. Correlations that make electrons heavier are left out."], "structure": {"cell": {"a": 14.259, "b": 2.879, "c": 10.226, "beta": 118.32}, "sites": [["Ag", "2a", 0, 0, 0], ["Ag", "4i", 0.1599, 0, 0.4909], ["Ag", "4i", 0.2992, 0, 0.2425], ["Zn", "2d", 0, 0.5, 0.5], ["Zn", "4i", 0.033, 0, 0.7519], ["Zn", "4i", 0.3352, 0, 0.004], ["Zn", "4i", 0.3642, 0, 0.7499]], "relaxed_in": "r²SCAN", "starting_structure": "a calculated one from the Alexandria database"}, "values": {"plasma_frequency_eV": 7.66, "rms_fermi_velocity_1e5_m_per_s": 11.6, "resistivity_times_mean_free_path_1e-16_ohm_m2": 10.2, "lowest_plasma_frequency_eV": 7.49, "highest_plasma_frequency_eV": 7.85, "resistivity_times_mean_free_path_along_best_axis_1e-16_ohm_m2": 9.24, "resistivity_times_mean_free_path_along_worst_axis_1e-16_ohm_m2": 11.3}, "ground_state": {"method": "r²SCAN", "program": "dft", "energy_above_hull_meV_per_atom": 29, "magnetic_order": "none"}, "notes_on_the_results": {"notes": ["The plasma frequency is 7.85 eV along b, 7.64 at 9° from the normal to the bc plane and 7.49 at 9° from c, with a root mean square of 7.66. On their own k-mesh, these sums have 0.26 states per eV and atom at the Fermi level.", "The resistivity times λ is 9.24 × 10⁻¹⁶ Ω m² along b, 10.3 at 11° from a and 11.3 at 11° from the normal to the ab plane, with a harmonic mean of 10.2."]}, "run_times": {"this_property": ["r²SCAN single point with band energies, 42 runs (12 atoms, 240 k-points): from 11 s (bands at 119 k-points) to 28 s (bands at 320 k-points) on 16 vCPUs (AMD EPYC), summing to 16 min.", "BoltzTraP2, band interpolation and Boltzmann transport, 4 runs (12 atoms, 6 bands): from 12 s (119 irreducible k-points) to 30 s (2,178 irreducible k-points) on 4 vCPUs (AMD EPYC), summing to 72 s.", "BoltzTraP2, band interpolation and Boltzmann transport, 2 runs (12 atoms, 6 bands): 1.7 min (6,432 irreducible k-points) and 14 min (13,130 irreducible k-points) on 32 vCPUs (Intel Xeon).", "Together these used 13 vCPU-hours."]}}